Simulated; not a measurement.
{"formula": "Tl3Ca2SbO6", "space_group": "C2/m", "property": "orbital make-up of the electronic states", "method": {"name": "r²SCAN, with Löwdin's projections of the states", "program": "our DFT code", "known_error": "In our tests on 61 crystals, our DFT code and VASP agreed within 0.05 eV on a centre and 1 point on a share nine times in ten, but another choice of orbitals often changes a share by 10 to 60% of itself, and typically moves a centre by 0.1 eV, or by 0.3 for an early metal's d and 0.7 for a metal's p."}, "notes": ["Our DFT code projects the states on free atoms' orbitals, made orthogonal by Löwdin's method, and our own script averages over energy, so counts and shares are approximate.", "A shell's centre is the mean energy of the middle 80% of its filled states, over all its element's atoms, and its marks are the means around their 10% and 90% points. Its count includes its share of the bonds, so a formally empty shell has one too.", "What a shell has below the lowest energy that is counted, as in the 2s bands of N, O and F, is left out, so its count can be short.", "Energies are from the valence-band top, and states are counted down to −12 eV, or −17 for Tl 6s and Sb 5s. A shell may have gaps between its marks, so its centre is a mean and needn't be a level. Weight in a distant band can pull a mark far out, and the centre too.", "The shares of the highest filled and the lowest empty state are means over any states that are degenerate with them. Those within 0.3 eV can differ, since a flatter band nearby can outweigh that state.", "The rest of the states lies in shells that aren't named, such as most elements' outer s, or in no orbital, as between the atoms. Most metals' empty p shells aren't projected on, so their neighbours' counts and shares take in part of that weight.", "The empty d shell of Ca is projected on for the shares, and not for the counts.", "The d shell of Ca is wide enough to take in part of the neighbours' states, so its weight in the filled states can be too high.", "These states are calculated without spin–orbit coupling, which would split Sb 5p and Tl 6p.", "The remaining notes are on the crystal's structure and ground state.", "The gap in r²SCAN is typically 20 to 30% too narrow, by our tests.", "With spin–orbit coupling a gap in r²SCAN is usually too narrow, so it needn't be nearer the real one than the gap without."], "values": {"filled_shells": {"Tl 6s": {"electrons_per_atom": 1.7, "centre_eV": -3.82, "lower_mark_eV": -6.4, "upper_mark_eV": -0.4}, "Tl 6p": {"electrons_per_atom": 0.8, "centre_eV": -3.39, "lower_mark_eV": -6.4, "upper_mark_eV": -1.2}, "Sb 5s": {"electrons_per_atom": 0.7, "centre_eV": -7.53, "lower_mark_eV": -7.8, "upper_mark_eV": -6.8}, "Sb 5p": {"electrons_per_atom": 1.1, "centre_eV": -4.15, "lower_mark_eV": -4.9, "upper_mark_eV": -3.6}, "O 2p": {"electrons_per_atom": 5.1, "centre_eV": -2.03, "lower_mark_eV": -4.7, "upper_mark_eV": -0.6}}, "shares_within_0.3_eV_of_the_valence_band_top_percent": {"O 2p": 71, "Tl 6s": 24, "Tl 6p": 2, "Ca 3d": 1, "the rest": 2}, "shares_within_0.3_eV_of_the_conduction_band_bottom_percent": {"Tl 6p": 74, "O 2p": 12, "Sb 5p": 3, "Tl 6s": 2, "Ca 3d": 1, "the rest": 8}, "shares_of_the_highest_filled_state_percent": {"O 2p": 77, "Tl 6s": 20, "the rest": 2}, "shares_of_the_lowest_empty_state_percent": {"Tl 6p": 77, "O 2p": 10, "Sb 5p": 4, "the rest": 9}}, "structure": {"cell": {"a": 5.921, "b": 10.241, "c": 6.625, "beta": 106.06}, "sites": [["Tl", "2a", 0, 0, 0], ["Tl", "4g", 0, 0.3327, 0], ["Ca", "4h", 0, 0.1674, 0.5], ["Sb", "2d", 0, 0.5, 0.5], ["O", "4i", 0.2743, 0, 0.6873], ["O", "8j", 0.2001, 0.3577, 0.6666]], "relaxed_in": "r²SCAN", "starting_structure": "a calculated one from the Alexandria database"}, "ground_state": {"method": "r²SCAN", "program": "our DFT code", "energy_above_hull_meV_per_atom": 55, "magnetic_order": "none"}, "run_times": {"this_property": ["Our DFT code, r²SCAN single point with density of states, 2 runs (12 atoms, 100 k-points, 1,089-point k-mesh for the density of states): 13 to 35 s each on 16 vCPUs.", "Of these, the runs added for the analysis of the shells (methods run: r²SCAN) used 9.3 vCPU-minutes.", "Of these, the runs added for the analysis of the band edges (methods run: r²SCAN) used 3.5 vCPU-minutes.", "A calculation may also rest on runs that weren't added for it."]}}